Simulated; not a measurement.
{"formula": "CdBe4Te5", "space_group": "I-4m2", "property": "effective masses", "method": {"name": "r²SCAN+rVV10 without spin–orbit coupling or phonons, as the bare bands' conductivity masses, averaged over each edge's carriers at 300 K", "program": "The DFT code and BoltzTraP2 26.3.1", "known_error": "In our tests against HSE06 with spin–orbit coupling, r²SCAN's mean masses were 8% off for the electrons of 12 semiconductors and 13% off for the holes of nine, which were mostly too light."}, "notes": ["A carrier's mass is the harmonic mean over directions.", "The distance to the next band is the least at one k-point, among the states within 0.1 eV of the edge.", "Spin–orbit coupling on its heavy atoms can change the masses markedly.", "Spin–orbit coupling splits a degenerate valence top, and can make the holes' density-of-states mass lighter.", "The remaining notes are on the crystal's structure and ground state.", "The gap in r²SCAN+rVV10 is typically 20 to 30% too narrow, by our tests.", "With spin–orbit coupling a gap in r²SCAN+rVV10 is usually too narrow, so it needn't be nearer the real one than the gap without."], "values": {"electron_mass_mₑ": 0.43, "electron_masses_by_direction_mₑ": {"in the ab plane": 0.3, "along c": 7.3}, "electron_density_of_states_mass_mₑ": 0.71, "effective_density_of_conduction_states_at_300_K_per_cm3": 1.5e+19, "conduction_bottom_at": "Γ", "distance_to_the_next_conduction_band_eV": 0.27, "hole_mass_mₑ": 0.58, "hole_masses_by_direction_mₑ": {"in the ab plane": 0.51, "along c": 0.81}, "hole_density_of_states_mass_mₑ": 1.3, "effective_density_of_valence_states_at_300_K_per_cm3": 3.8e+19, "valence_top_at": "Γ", "distance_to_the_next_valence_band_eV": 0.0}, "structure": {"cell": {"a": 4.074, "c": 29.603}, "sites": [["Cd", "2a", 0, 0, 0], ["Be", "4e", 0, 0, 0.2032], ["Be", "4e", 0, 0, 0.3905], ["Te", "2c", 0, 0.5, 0.25], ["Te", "4f", 0, 0.5, 0.0637], ["Te", "4f", 0, 0.5, 0.6565]], "relaxed_in": "r²SCAN+rVV10", "starting_structure": "a calculated one, made by putting other elements into a structure from the Materials Project or the Crystallography Open Database and relaxing it with the learned potential PET-OMat"}, "ground_state": {"method": "r²SCAN+rVV10", "program": "dft", "energy_above_hull_meV_per_atom": 35, "magnetic_order": "none"}, "notes_on_the_results": {"notes": ["Two bands meet at the valence top."]}, "run_times": {"this_property": ["r²SCAN+rVV10 single point with band energies (10 atoms, 49 k-points, bands at 30 k-points): 15 s on 4 vCPUs (AMD EPYC).", "r²SCAN+rVV10 single point with band energies, 5 runs (10 atoms, 49 k-points): from 16 s (bands at 128 k-points) to 56 s (bands at 320 k-points) on 16 vCPUs, summing to 2.5 min.", "BoltzTraP2, band interpolation and Boltzmann transport (10 atoms, 6 bands, 633 irreducible k-points): 13 s on 4 vCPUs (AMD EPYC).", "Together these used 42 vCPU-minutes."]}}